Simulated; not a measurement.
{"formula": "Ba2TiOF6", "space_group": "Cc", "property": "surface energy and band edges", "of": {"face": "(1 1 -1)", "terminations": ["half a plane of F, with F at 0.93 Å and BaF at 1.24 Å beneath it as cut", "half a plane of F, with O at 0.25 Å beneath it as cut"]}, "method": {"name": "r²SCAN on a slab", "program": "dft"}, "notes": ["The cut leaves half of one plane on each side, and a face that ends in a whole plane can have very different values.", "The cut breaks 14.8 Ba–F (2.62 to 3.05 Å), 1.9 Ti–O (2.07 Å) and 0.9 Ti–F (1.90 Å) bonds per nm², for the two new faces together.", "The slab's two sides differ, so its energy and stress are their means, and any pair of numbers is in the order of the terminations.", "The slab is bare and stoichiometric. A learned potential (PET-OMat) chose its cut.", "The remaining notes are on the crystal's structure and ground state.", "In a wide-gap oxide of Ti, V, Nb, Ta, Mo or W, the gap in r²SCAN is typically 0 to 15% below the measured edge of absorption, by our tests."], "caution": "Some of these results are doubtful; see the notes after them.", "structure": {"cell": {"a": 11.411, "b": 9.306, "c": 7.224, "beta": 126.73}, "sites": [["Ba", "4a", 0, 0.1203, 0], ["Ba", "4a", 0.2027, 0.3265, 0.655], ["Ti", "4a", 0.3767, 0.0063, 0.569], ["O", "4a", 0.3723, 0.0632, 0.7934], ["F", "4a", 0.0018, 0.1456, 0.3719], ["F", "4a", 0.0584, 0.4053, 0.1771], ["F", "4a", 0.1872, 0.0863, 0.8903], ["F", "4a", 0.2814, 0.1823, 0.3906], ["F", "4a", 0.3165, 0.4585, 0.0477], ["F", "4a", 0.4769, 0.1687, 0.209]], "relaxed_in": "r²SCAN", "starting_structure": "a measured one from the Crystallography Open Database", "slab": {"atoms": 120, "thickness_A": 17.1, "surface_cell": {"a": 7.56, "b": 14.72, "gamma": 75.7}}}, "values": {"mean_surface_energy_J_per_m2": null, "ionisation_energy_eV": null, "electron_affinity_eV": null}, "ground_state": {"method": "r²SCAN", "program": "dft", "energy_above_hull_meV_per_atom": 7, "magnetic_order": "none"}, "notes_on_the_results": {"notes": ["As cut, the slab has an electric field inside, from a polar cut or from charge that passes between its sides, and it wasn't relaxed. Another termination of this face needn't have one. Such a field tilts a slab's levels, and makes its energy depend on its thickness. So its figures are unreliable, and none is given as a value."], "on_the_method": {"known_error": "None applies, since it gives no value."}}, "run_times": {"this_property": ["The learned potential PET-OMat, first guess at the structure, which DFT may not use (20 atoms): 8 s on 4 vCPUs (Intel Xeon).", "The learned potential PET-OMat, screening and relaxations of candidate slabs, 5 runs (at most 128 atoms): from 2.1 min (1 face) to 13 min (12 faces) on 16 vCPUs, summing to 24 min.", "r²SCAN relaxation in a fixed cell, 2 runs (6 k-points, cell with vacuum, 9 steps): 47 s (60 atoms) and 1.7 min (100 atoms) on 16 vCPUs (AMD EPYC).", "r²SCAN single point, 15 runs: from 20 s (40 atoms, 30 k-points) to 7.0 min (60 atoms, 64 k-points, cell with vacuum) on 16 vCPUs (AMD EPYC), summing to 27 min.", "r²SCAN single point, 5 runs (20 atoms): from 19 s to 34 s (both of those: 45 k-points) on 4 vCPUs (AMD EPYC), summing to 2.1 min.", "r²SCAN single point with band energies (100 atoms, 9 k-points, bands at 17 k-points, cell with vacuum): 3.0 min on 16 vCPUs (AMD EPYC).", "r²SCAN single point with band energies, 2 runs (20 atoms, bands at 1 k-point): 14 s (3×3×3 k-mesh) and 16 s (18 k-points) on 4 vCPUs (AMD EPYC).", "HSE06 single point with band energies (20 atoms, 18 k-points, bands at 2 k-points): 30 s on 16 vCPUs (AMD EPYC).", "HSE06 single point (60 atoms, 4 k-points, cell with vacuum): 21 min on 16 vCPUs (AMD EPYC).", "Together these used 21 vCPU-hours.", "These runs were for 7 cuts of its faces together."]}}